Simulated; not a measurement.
{"formula": "La2Pd4AlSn3", "space_group": "P-4m2", "property": "optical response and colour of a metal", "method": {"name": "r²SCAN", "program": "dft", "known_error": "In our tests on 21 metals, its reflectance near 633 nm missed the measured one by 4 percentage points in the median, but by 19 to 28 in copper, TiN and AuAl₂, and in an earlier test by 38 in VN."}, "notes": ["The spectrum is that of independent particles, without local fields or spin–orbit coupling. The free electrons' damping isn't calculated, but taken as 0.1 eV. The transitions between bands are smeared by 0.1 eV, and their lifetimes, which would smooth peaks and dips, are left out.", "A reflectance is a flat surface's at normal incidence, and the colour is that of its mirror reflection in daylight. They and ε are means over polarisations. The film is free-standing and has that mean ε, and the sunlight is AM1.5G. The sphere is far smaller than the wavelength, and a value for a range is a mean over photon energy. The dip is the lowest clear local minimum from 390 to 750 nm, and its place is only rough.", "r²SCAN misplaces the f levels of La, so the transitions from or to them are unreliable.", "The lowest plasmon is taken as the first energy at which ε₁ rises through zero with an ε₂ under 2, or under 5 if that zero is sharp. The strongest peak of energy loss can lie far higher. Over 8 eV ε₁ often grazes zero, so the plasmon can be many eV wide, and another zero could have counted. Its energy hasn't been tested against measurement."], "values": {"unscreened_plasma_energy_of_free_electrons_eV": 4.31, "least_unscreened_plasma_energy_over_polarisations_eV": 3.45, "polarisation_of_plasmon_and_onset": "across c", "lowest_plasmon_eV": 12.56, "interband_onset_eV": null, "reflectance_percent": {"450 nm": 37, "550 nm": 52, "633 nm": 53, "650 nm": 54}, "permittivity_at_633_nm": {"ε1": -3.2, "ε2": 14}, "dip_in_reflectance": {"wavelength_nm": 400, "reflectance_percent": 30}, "interband_ε2": {"0.5 eV": 65, "0.75 eV": 35, "1 eV": 20, "1.25 eV": 17, "1.5 eV": 14, "2 eV": 14, "3 eV": 6.5, "5 eV": 6.6}, "plasmonic_quality_−ε1/ε2_at_633_nm": 0.23, "colour_CIELAB": {"L*": 77, "a*": -3, "b*": 14, "C*": 15}, "sunlight_absorbed_by_an_opaque_piece_percent": 41, "daylight_through_a_10_nm_film_percent": 38, "width_of_hyperbolic_range_eV": 0.0, "absorption_of_a_small_sphere_in_water_um2_per_um3": {"400 to 700 nm": 26, "700 to 1350 nm": 7.4}, "mean_interband_ε2_from_800_to_2500_nm": 27}, "structure": {"cell": {"a": 4.542, "c": 10.669}, "sites": [["La", "2g", 0, 0.5, 0.2497], ["Pd", "1a", 0, 0, 0], ["Pd", "1b", 0.5, 0.5, 0], ["Pd", "2g", 0, 0.5, 0.6227], ["Al", "1c", 0.5, 0.5, 0.5], ["Sn", "1d", 0, 0, 0.5], ["Sn", "2g", 0, 0.5, 0.8688]], "relaxed_in": "r²SCAN", "starting_structure": "a calculated one from the Alexandria database"}, "ground_state": {"method": "r²SCAN", "program": "dft", "energy_above_hull_meV_per_atom": 35, "magnetic_order": "none"}, "notes_on_the_results": {"notes": ["The free electrons' plasma energy is 4.31 eV (4.7 across c and 3.4 along c). The plasmon is given for light polarised across c, where the crystal conducts best. That polarisation's ε₁ first rises through zero at 2.89 eV, but with an ε₂ of 6.4 that is too damped to count as a plasmon. The lowest zero that is sharp, or has little loss, is the plasmon at 12.56 eV.", "Up to 8 eV, the mean ε₂ of the transitions between bands has a local peak of 9.7 at 3.8 eV. For light polarised across c, the ε₂ of the transitions between bands is already over 1 at 0.3 eV, the lowest energy that is looked at, so no onset is given. A clear window, in which it stays under 1 just above the plasmon, is looked for only where the plasmon lies under 5 eV.", "At 633 nm, depending on the polarisation, it reflects 55% across c and 49% along c, a contrast of 7 points by the unrounded values.", "Between 0.5 and 5 eV, a small sphere of it in water absorbs with its most prominent peak at 2.71 eV, where its cross-section for each volume is 35 μm² per μm³ and ε is −1.4 + 6.7i for the polarisation that absorbs most. By 5 eV that cross-section has risen further, to 64. The sphere's plasmon needs ε₁ near −3.5 and a small ε₂.", "From 5.00 eV to 5.77 eV, ε₁ is negative for one polarisation and positive for another, and that is the widest of several such stretches. But to count as hyperbolic it has to be larger in size than ε₂ in both, and no such range is 0.05 eV wide. Within that stretch it comes nearest at 5.24 eV, where ε is 0.98 + 6.3i across c and −1.4 + 8.0i along c."]}, "run_times": {"this_property": ["r²SCAN single point with independent-particle optics (10 atoms, 256 k-points, 128-point k-mesh for the optics, 180 bands, k·p interpolation between the k-points): 3.0 min on 4 vCPUs (AMD EPYC)."]}}